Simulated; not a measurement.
{"material": "Immm CsS(011) on C2/c Li₃TaO₄(20-1)", "family": "junctions of semiconductors and insulators", "design": {"substrate": "Li3TaO4", "film": "CsS", "fit": 1}, "method": "One abrupt interface between two stoichiometric slabs in vacuum, at 0 K, with the film strained to the substrate. Indices are on the axes of each space group's standard setting. Each crystal was relaxed beforehand in r²SCAN+rVV10 in VASP. The learned potential PET-MAD ranked its faces and endings, and with D3 chose the arrangement, and but for magnetic metals and some other magnets set the film's thinning and inner displacements and each slab's far face, which DFT holds as they are. r²SCAN+rVV10 in our DFT code (PAW, 480 eV, dipole correction) relaxed up to 6 Å on each side of the interface, and the same atoms of each slab alone, for up to three pairs of endings. The values are those of the pair with the highest work of separation less the cost of its two cuts, which is the potential's less what the bare slabs gain in DFT. Band edges are those of the unstrained bulk crystals in HSE06, plus any spin–orbit shift from r²SCAN in VASP, lined up by the atoms' potentials in each slab's middle, and followed to the interface along any field there.", "check_against_measurements": {"summary": "The valence offsets were compared with published measurements on 103 pairs, whatever face was measured, and the conduction offsets on 40, many of them derived from measured gaps. They were 0.91 and 0.93 eV off (root mean square). Half of the valence offsets were within 0.38 eV, but 19 missed by over 1 eV, and the worst by 3.9 eV. Sorted afterwards, those with a face that is said to be made neutral by a partly filled plane, or with a warning of a field, did no better than predicting no change, and those with a gap of over 6 eV were about 1.2 eV off. The work and the dipole are unchecked. About a fifth of the library was added after this comparison: most of its magnets, ordered alloys and semimetals, every crystal of over 24 atoms, and those with Pr, Nd or a noble gas.", "properties": {"valence offset": {"bar": "missed, with a mean error in a change of 0.92 eV, against a bar of 0.35 and 1.76 for predicting no change", "least_change_taken_as_resolved": "0.95 eV"}, "conduction offset": {"bar": "missed, with a mean error in a change of 0.70 eV, against a bar of 0.35 and 1.42 for predicting no change", "least_change_taken_as_resolved": "0.95 eV"}}}, "known_limit": "Our DFT code often warns that a k-mesh, which is shifted off Γ, lacks the crystal's symmetry. For 107 bulk crystals with that warning, the HSE06 gaps were within 0.1 eV of VASP's. Its effect on the slabs is untested.", "warnings": ["Only those faces of Li₃TaO₄ that have small cells were tried, so it may have one of lower energy.", "Nothing tests how far the two crystals would react in time, or whether this interface could be grown. Other faces, endings or oxygen contents can give very different values."], "caution": "Some of these results are doubtful; see the notes after them.", "substrate": {"formula": "Li3TaO4", "space_group": "C2/c", "lattice_lengths_A": [8.431, 8.459, 9.246], "face": "(20-1)", "cells_in_the_ending": 1, "outer_planes_before_relaxing": "O, Li₅TaO₇ at 2.0 Å, LiTa at 2.2 Å (the cut goes through a plane of Li₆Ta₂O₈, and leaves it partly filled, with O)", "on_the_relaxed_bare_face": "each element's outermost atom lies at a depth of 0.0 Å for O, 1.7 Å for Ta and 2.1 Å for Li", "hse06_gap_eV": 6.16, "r2scan_rvv10_gap_without_spin_orbit_coupling_eV": 5.12, "spin_orbit_coupling_included": true, "bare_ionisation_energy_eV": 8.69, "bare_electron_affinity_eV": 2.53}, "film": {"formula": "CsS", "space_group": "Immm", "lattice_lengths_A": [5.132, 7.331, 8.886], "face": "(011)", "cells_in_the_ending": 1, "outer_planes_before_relaxing": "Cs, S at 0.5 Å, S at 2.1 Å, Cs at 2.7 Å", "on_the_relaxed_bare_face": "each element's outermost atom lies at a depth of 0.0 Å for Cs and 0.6 Å for S", "note": "The lattice lengths are the unstrained crystal's, and the bare levels the strained film's.", "hse06_gap_eV": 2.7, "r2scan_rvv10_gap_without_spin_orbit_coupling_eV": 1.91, "spin_orbit_coupling_included": true, "bare_ionisation_energy_eV": 3.17, "bare_electron_affinity_eV": 0.47}, "fit": "5 cells of CsS(011) on 2 of Li₃TaO₄(20-1), with [31-1] along [112], in 139.2 Å² and 368 atoms; the film is strained by −1.8% and −4.1% in the plane and +2.5% along its normal", "values": {"valence_offset_eV": 4.02, "conduction_offset_eV": 0.56, "work_of_separation_J_per_m2": 0.35, "shortest_distance_across_A": 2.51, "interface_dipole_eV": -1.5, "alignment": "staggered (type II), with the lower conduction edge in Li₃TaO₄ and the higher valence edge in CsS"}, "standard_errors": {}, "definitions": {"valence_offset_eV": "The film's valence edge less the substrate's.", "conduction_offset_eV": "The film's conduction edge less the substrate's.", "work_of_separation_J_per_m2": "The energy to part the interface into two relaxed slabs, with the film still strained.", "shortest_distance_across_A": "The shortest distance between an atom of the substrate and one of the film.", "interface_dipole_eV": "How far joining raises the film's levels against the substrate's, from where a common vacuum level puts them."}, "search": ["the learned potential PET-MAD, with D3's dispersion, relaxed 32 placings of 2 pairs of endings, and has a work of separation of 0.44 J/m² for this one", "Li₃TaO₄ ends, before relaxing and in one cell of its face, in O, Li₅TaO₇ at 2.0 Å, LiTa at 2.2 Å (the cut goes through a plane of Li₆Ta₂O₈, and leaves it partly filled, with O)", "CsS ends, before relaxing and in one cell of its face, in Cs, S at 0.5 Å, S at 2.1 Å, Cs at 2.7 Å"], "other_endings": ["in the same DFT with Li₃TaO₄ ending in Li₅TaO₈, LiTa at 0.3 Å, Li₅TaO₈ at 2.3 Å, LiTa at 2.4 Å, which ranks 0.10 J/m² behind: valence offset +3.02 eV, conduction offset −0.44 eV, dipole −1.34 eV and work of separation 0.43 J/m², with a bare ionisation energy of 7.53 eV for Li₃TaO₄ and S–Ta nearest across (its joined cell's furthest atom, of S, moved 0.72 Å)"], "bonding": "shortest distance across 2.51 Å (S–Li, the film's atom first); contacts within 1.17 times their covalent radii and 0.7 Å of both atoms' shortest: S–Li 1.4 per nm² at 2.51–2.57 Å, S–Ta 0.7 per nm² at 2.76 Å, Cs–O 7.9 per nm² at 2.88–3.51 Å, Cs–Li 3.6 per nm² at 3.17–3.35 Å", "structure": {"cell_A": [[4.229, 8.231, 0.0], [-12.688, 8.231, 0.0], [0.0, 0.0, 56.0]], "symbols": "O Li Ta O Li O O Li Li O O Li O O Ta Li Li Ta O O Li O O Li Li O O Li O O Ta Li Li Ta O O Li O O Li Li O O Li O O Ta Li Li Ta O O Li O O Li Li O O Li O O Ta Li Li Ta O O Li O O Li Li O O Li O O Ta Li Li Ta O O Li O O Li Li O O Li O O Ta Li Li Ta O O Li O O Li Li O O Li O O Ta Li Li Ta O O Li O O Li Li O O Li O O Ta Li Li Ta O O Li O O Li Li O O Li O Ta Li O O Li Ta O Li O O Li Li O O Li O O Ta Li Li Ta O O Li O O Li Li O O Li O O Ta Li Li Ta O O Li O O Li Li O O Li O O Ta Li Li Ta O O Li O O Li Li O O Li O O Ta Li Li Ta O O Li O O Li Li O O Li O O Ta Li Li Ta O O Li O O Li Li O O Li O O Ta Li Li Ta O O Li O O Li Li O O Li O O Ta Li Li Ta O O Li O O Li Li O O Li O O Ta Li Li Ta O O Li O O Li Li O O Li O Ta Li O Cs S S Cs Cs S S Cs Cs S S Cs Cs S S Cs Cs S S Cs Cs S S Cs Cs S S Cs Cs S S Cs Cs S S Cs Cs S S Cs Cs S S Cs Cs S S Cs Cs S S Cs Cs S S Cs Cs S S Cs Cs S S Cs Cs S S Cs Cs S S Cs Cs S S Cs Cs S S Cs", "substrate_atoms": 288, "positions_from_the_learned_potential_A": [[-9.66, 11.16, 6.92], [0.84, 5.1, 9.06], [-9.7, 11.27, 8.66], [-3.31, 7.02, 8.93], [-1.06, 7.19, 9.08], [-7.54, 11.39, 9.03], [1.1, 3.1, 9.07], [3.15, 6.86, 9.04], [-7.65, 9.33, 9.07], [-1.21, 5.14, 9.09], [-9.39, 13.23, 9.04], [-11.46, 8.97, 9.15], [1.14, 7.2, 9.14], [-9.55, 9.31, 9.2], [-7.34, 13.38, 9.3], [-0.82, 3.29, 9.32], [-5.03, 9.19, 11.42], [1.2, 7.23, 11.02], [-9.52, 11.2, 11.16], [-7.41, 13.4, 11.14], [1.04, 3.13, 11.06], [-0.89, 7.29, 11.15], [3.09, 7.31, 11.16], [-7.45, 11.2, 11.15], [-1.05, 5.3, 11.2], [-11.55, 9.17, 11.19], [-7.52, 9.18, 11.18], [-9.52, 13.16, 11.22], [-1.07, 2.96, 11.26], [1.05, 5.25, 11.27], [-9.66, 9.31, 11.32], [-3.37, 7.19, 11.36], [-7.61, 13.36, 13.14], [-1.21, 3.1, 13.14], [1.07, 7.1, 13.16], [-9.51, 9.28, 13.21], [3.23, 7.22, 13.24], [0.92, 3.18, 13.27], [-7.31, 11.38, 13.28], [-1.03, 7.16, 13.27], [-11.65, 9.35, 13.28], [-9.61, 13.32, 13.28], [-0.93, 5.04, 13.29], [-7.47, 9.17, 13.33], [-3.17, 7.14, 13.36], [-5.28, 9.35, 13.4], [1.2, 5.13, 13.41], [-9.33, 11.31, 13.45], [-9.33, 9.26, 15.2], [-3.03, 7.2, 15.24], [-1.05, 2.99, 15.25], [1.06, 5.19, 15.29], [-7.47, 11.4, 15.32], [3.3, 7.29, 15.36], [-1.15, 7.25, 15.37], [1.04, 2.98, 15.37], [-9.5, 13.47, 15.38], [-7.31, 9.2, 15.39], [-11.76, 9.16, 15.39], [-0.99, 5.06, 15.44], [-9.52, 11.26, 15.46], [-7.41, 13.47, 15.5], [-5.43, 9.25, 15.52], [0.87, 7.19, 15.55], [0.87, 5.14, 17.31], [-9.66, 11.32, 17.34], [-3.18, 7.1, 17.36], [-5.29, 9.31, 17.4], [-0.99, 7.28, 17.43], [-7.53, 11.41, 17.47], [1.15, 3.13, 17.47], [3.19, 7.1, 17.48], [-7.42, 9.36, 17.49], [-1.15, 5.09, 17.5], [-9.39, 13.28, 17.5], [-11.7, 9.17, 17.54], [1.06, 7.15, 17.57], [-9.51, 9.35, 17.61], [-7.26, 13.37, 17.63], [-0.87, 3.08, 17.66], [-5.1, 9.26, 19.42], [1.2, 7.2, 19.45], [-9.51, 11.22, 19.47], [-7.4, 13.42, 19.51], [0.99, 3.17, 19.54], [-0.93, 7.29, 19.58], [3.08, 7.25, 19.58], [-7.42, 11.21, 19.59], [-1.04, 5.24, 19.6], [-11.54, 9.21, 19.61], [-7.53, 9.16, 19.61], [-9.45, 13.29, 19.65], [-1.06, 3.03, 19.68], [1.05, 5.24, 19.72], [-9.66, 9.25, 19.74], [-3.36, 7.19, 19.77], [-7.56, 13.38, 21.51], [-1.2, 3.08, 21.55], [1.03, 7.1, 21.58], [-9.51, 9.33, 21.61], [3.27, 7.27, 21.6], [0.93, 3.17, 21.72], [-7.3, 11.38, 21.69], [-1.1, 7.11, 21.64], [-11.65, 9.32, 21.69], [-9.61, 13.31, 21.7], [-0.93, 5.03, 21.72], [-7.45, 9.22, 21.69], [-3.18, 7.14, 21.73], [-5.3, 9.36, 21.79], [1.2, 5.12, 21.83], [-9.29, 11.33, 21.79], [-9.28, 9.28, 23.56], [-3.08, 7.17, 23.61], [-1.06, 2.96, 23.72], [1.07, 5.27, 23.71], [-7.38, 11.49, 23.73], [3.32, 7.25, 23.8], [-1.18, 7.27, 23.74], [1.05, 2.92, 23.76], [-9.44, 13.47, 23.76], [-7.34, 9.16, 23.78], [-11.78, 9.15, 23.85], [-1.07, 5.13, 23.84], [-9.49, 11.29, 23.85], [-7.37, 13.49, 23.91], [-5.47, 9.21, 23.91], [0.75, 7.26, 23.51], [0.77, 4.96, 25.62], [-9.58, 11.32, 25.69], [-3.17, 7.2, 25.74], [-5.3, 9.3, 25.78], [-1.19, 7.42, 25.69], [-7.51, 11.46, 25.98], [1.21, 3.13, 25.87], [3.42, 7.06, 25.74], [-7.26, 9.55, 26.29], [-1.14, 5.14, 25.86], [-9.34, 13.31, 26.02], [-11.72, 9.33, 25.99], [-9.38, 9.5, 26.16], [-7.12, 13.4, 26.24], [-0.96, 3.17, 25.7], [-7.08, 13.49, 28.02], [-1.2, 11.16, 6.92], [-7.62, 5.1, 9.06], [-1.25, 11.27, 8.66], [-7.54, 15.25, 8.93], [-9.51, 7.19, 9.08], [-3.31, 3.16, 9.03], [-3.13, 11.33, 9.07], [-5.31, 6.86, 9.04], [0.81, 9.33, 9.07], [-5.44, 13.37, 9.09], [-5.16, 5.0, 9.04], [-3.0, 8.97, 9.15], [-7.31, 7.2, 9.14], [-1.09, 9.31, 9.2], [-3.11, 5.15, 9.3], [-5.05, 11.52, 9.32], [-0.8, 0.96, 11.42], [-7.26, 7.23, 11.02], [-1.06, 11.2, 11.16], [-3.18, 5.17, 11.14], [-3.19, 11.36, 11.06], [-9.35, 7.29, 11.15], [-5.37, 7.31, 11.16], [-3.22, 2.97, 11.15], [-5.28, 13.53, 11.2], [-3.09, 9.17, 11.19], [0.94, 9.18, 11.18], [-5.29, 4.93, 11.22], [-5.3, 11.19, 11.26], [-7.41, 5.25, 11.27], [-1.2, 9.31, 11.32], [-7.6, 15.42, 11.36], [-3.38, 5.13, 13.14], [-5.44, 11.33, 13.14], [-7.39, 7.1, 13.16], [-1.05, 9.28, 13.21], [-5.23, 7.22, 13.24], [-3.31, 11.41, 13.27], [-3.08, 3.15, 13.28], [-9.49, 7.16, 13.27], [-3.19, 9.35, 13.28], [-5.38, 5.09, 13.28], [-5.16, 13.28, 13.29], [0.99, 9.17, 13.33], [-7.4, 15.37, 13.36], [-1.05, 1.12, 13.4], [-7.26, 5.13, 13.41], [-0.87, 11.31, 13.45], [-0.87, 9.26, 15.2], [-7.26, 15.43, 15.24], [-5.28, 11.22, 15.25], [-7.4, 5.19, 15.29], [-3.24, 3.17, 15.32], [-5.16, 7.29, 15.36], [-9.61, 7.25, 15.37], [-3.19, 11.21, 15.37], [-5.27, 5.24, 15.38], [1.15, 9.2, 15.39], [-3.3, 9.16, 15.39], [-5.22, 13.29, 15.44], [-1.06, 11.26, 15.46], [-3.18, 5.23, 15.5], [-1.2, 1.02, 15.52], [-7.59, 7.19, 15.55], [-7.59, 5.14, 17.31], [-1.2, 11.32, 17.34], [-7.41, 15.33, 17.36], [-1.06, 1.08, 17.4], [-9.45, 7.28, 17.43], [-3.3, 3.18, 17.47], [-3.08, 11.36, 17.47], [-5.27, 7.1, 17.48], [1.04, 9.36, 17.49], [-5.38, 13.32, 17.5], [-5.16, 5.05, 17.5], [-3.24, 9.17, 17.54], [-7.4, 7.15, 17.57], [-1.05, 9.35, 17.61], [-3.03, 5.14, 17.63], [-5.1, 11.31, 17.66], [-0.87, 1.03, 19.42], [-7.26, 7.2, 19.45], [-1.05, 11.22, 19.47], [-3.17, 5.19, 19.51], [-3.24, 11.4, 19.54], [-9.39, 7.29, 19.58], [-5.38, 7.25, 19.58], [-3.19, 2.98, 19.59], [-5.27, 13.47, 19.6], [-3.08, 9.21, 19.61], [0.93, 9.16, 19.61], [-5.22, 5.06, 19.65], [-5.29, 11.26, 19.68], [-7.41, 5.24, 19.72], [-1.2, 9.25, 19.74], [-7.59, 15.43, 19.77], [-3.37, 5.13, 21.5], [-5.42, 11.32, 21.55], [-7.42, 7.1, 21.58], [-1.05, 9.33, 21.62], [-5.21, 7.28, 21.59], [-3.29, 11.4, 21.7], [-3.07, 3.13, 21.7], [-9.52, 7.09, 21.62], [-3.2, 9.33, 21.69], [-5.37, 5.06, 21.69], [-5.15, 13.28, 21.72], [0.97, 9.22, 21.72], [-7.38, 15.39, 21.78], [-1.05, 1.11, 21.83], [-7.24, 5.12, 21.82], [-0.86, 11.31, 21.87], [-0.89, 9.29, 23.69], [-7.23, 15.4, 23.66], [-5.29, 11.2, 23.7], [-7.39, 5.26, 23.7], [-3.26, 3.28, 23.76], [-5.18, 7.28, 23.72], [-9.58, 7.32, 23.82], [-3.08, 11.15, 23.76], [-5.27, 5.21, 23.9], [1.14, 9.12, 23.83], [-3.33, 9.17, 23.77], [-5.21, 13.32, 23.86], [-1.03, 11.29, 23.99], [-3.19, 5.26, 23.89], [-1.21, 0.98, 23.94], [-7.64, 7.25, 23.54], [-7.5, 4.96, 25.58], [-1.13, 11.24, 25.89], [-7.34, 15.37, 25.81], [-1.14, 0.99, 25.83], [-9.66, 7.64, 25.81], [-3.25, 3.23, 26.01], [-3.02, 11.3, 25.95], [-5.11, 7.23, 26.29], [1.08, 9.55, 25.92], [-5.25, 13.33, 25.88], [-5.16, 5.08, 25.95], [-3.24, 9.27, 25.72], [-0.93, 9.34, 25.96], [-3.06, 5.23, 26.19], [-5.0, 11.31, 25.77], [-3.06, 5.54, 27.94], [-6.66, 4.84, 49.08], [-9.27, 6.94, 48.43], [-7.89, 7.18, 46.85], [-4.6, 7.63, 46.21], [-8.1, 7.15, 43.29], [-4.82, 7.57, 42.63], [-4.27, 12.81, 41.08], [-5.22, 5.01, 40.42], [-4.5, 12.75, 37.49], [-5.45, 4.95, 36.83], [-4.05, 5.24, 35.29], [-6.69, 7.32, 34.63], [-4.45, 5.68, 30.47], [-7.05, 7.84, 30.35], [-6.18, 8.24, 28.45], [-4.12, 13.39, 28.78], [-0.74, 3.19, 49.08], [-3.35, 5.29, 48.43], [-1.97, 5.53, 46.85], [1.32, 5.99, 46.21], [-2.18, 5.5, 43.29], [1.1, 5.93, 42.63], [-2.58, 2.93, 41.08], [0.7, 3.36, 40.42], [-2.8, 2.88, 37.49], [0.48, 3.3, 36.83], [-10.82, 11.83, 35.29], [-0.77, 5.68, 34.63], [1.59, 4.31, 31.83], [-1.05, 6.45, 31.2], [0.39, 6.66, 29.66], [-1.11, 3.7, 28.95], [-7.5, 9.78, 49.08], [-10.11, 11.88, 48.43], [-8.74, 12.12, 46.85], [-5.44, 12.57, 46.21], [-8.95, 12.09, 43.29], [-5.67, 12.51, 42.63], [-9.35, 9.51, 41.08], [-6.07, 9.95, 40.42], [-9.57, 9.46, 37.49], [-6.29, 9.89, 36.83], [-4.89, 10.18, 35.29], [-7.53, 12.26, 34.63], [-4.65, 9.73, 31.73], [-7.95, 13.52, 31.6], [-6.05, 12.66, 31.58], [-8.06, 10.98, 29.35], [-1.58, 8.13, 49.08], [-4.19, 10.23, 48.43], [-2.81, 10.47, 46.85], [-3.75, 2.69, 46.21], [-3.03, 10.44, 43.29], [-3.98, 2.64, 42.63], [-3.43, 7.87, 41.08], [-0.14, 8.3, 40.42], [-3.65, 7.81, 37.49], [-0.37, 8.24, 36.83], [1.03, 8.54, 35.29], [-1.61, 10.61, 34.63], [0.74, 9.35, 31.54], [-2.01, 11.13, 30.29], [-0.62, 11.14, 28.69], [-2.37, 8.31, 28.61], [-8.35, 14.72, 49.08], [1.73, 8.59, 48.43], [3.11, 8.83, 46.85], [-10.52, 9.28, 46.21], [2.89, 8.79, 43.29], [-10.75, 9.22, 42.63], [2.49, 6.22, 41.08], [-6.91, 14.89, 40.42], [2.27, 6.17, 37.49], [-7.14, 14.83, 36.83], [-9.97, 6.89, 35.29], [0.08, 0.74, 34.63], [-9.99, 7.75, 31.93], [-0.06, 1.43, 31.21], [-11.32, 9.84, 29.67], [3.65, 7.17, 28.97]], "relaxed_positions_A": [[-9.66, 11.16, 6.92], [0.84, 5.1, 9.06], [-9.7, 11.27, 8.66], [-3.31, 7.02, 8.93], [-1.06, 7.19, 9.08], [-7.54, 11.39, 9.03], [1.1, 3.1, 9.07], [3.15, 6.86, 9.04], [-7.65, 9.33, 9.07], [-1.21, 5.14, 9.09], [-9.39, 13.23, 9.04], [-11.46, 8.97, 9.15], [1.14, 7.2, 9.14], [-9.55, 9.31, 9.2], [-7.34, 13.38, 9.3], [-0.82, 3.29, 9.32], [-5.03, 9.19, 11.42], [1.2, 7.23, 11.02], [-9.52, 11.2, 11.16], [-7.41, 13.4, 11.14], [1.04, 3.13, 11.06], [-0.89, 7.29, 11.15], [3.09, 7.31, 11.16], [-7.45, 11.2, 11.15], [-1.05, 5.3, 11.2], [-11.55, 9.17, 11.19], [-7.52, 9.18, 11.18], [-9.52, 13.16, 11.22], [-1.07, 2.96, 11.26], [1.05, 5.25, 11.27], [-9.66, 9.31, 11.32], [-3.37, 7.19, 11.36], [-7.61, 13.36, 13.14], [-1.21, 3.1, 13.14], [1.07, 7.1, 13.16], [-9.51, 9.28, 13.21], [3.23, 7.22, 13.24], [0.92, 3.18, 13.27], [-7.31, 11.38, 13.28], [-1.03, 7.16, 13.27], [-11.65, 9.35, 13.28], [-9.61, 13.32, 13.28], [-0.93, 5.04, 13.29], [-7.47, 9.17, 13.33], [-3.17, 7.14, 13.36], [-5.28, 9.35, 13.4], [1.2, 5.13, 13.41], [-9.33, 11.31, 13.45], [-9.33, 9.26, 15.2], [-3.03, 7.2, 15.24], [-1.05, 2.99, 15.25], [1.06, 5.19, 15.29], [-7.47, 11.4, 15.32], [3.3, 7.29, 15.36], [-1.15, 7.25, 15.37], [1.04, 2.98, 15.37], [-9.5, 13.47, 15.38], [-7.31, 9.2, 15.39], [-11.76, 9.16, 15.39], [-0.99, 5.06, 15.44], [-9.52, 11.26, 15.46], [-7.41, 13.47, 15.5], [-5.43, 9.25, 15.52], [0.87, 7.19, 15.55], [0.87, 5.14, 17.31], [-9.66, 11.32, 17.34], [-3.18, 7.1, 17.36], [-5.29, 9.31, 17.4], [-0.99, 7.28, 17.43], [-7.53, 11.41, 17.47], [1.15, 3.13, 17.47], [3.19, 7.1, 17.48], [-7.42, 9.36, 17.49], [-1.15, 5.09, 17.5], [-9.39, 13.28, 17.5], [-11.7, 9.17, 17.54], [1.06, 7.15, 17.57], [-9.51, 9.35, 17.61], [-7.26, 13.37, 17.63], [-0.87, 3.08, 17.66], [-5.1, 9.26, 19.42], [1.2, 7.2, 19.45], [-9.51, 11.22, 19.47], [-7.4, 13.42, 19.51], [0.99, 3.17, 19.54], [-0.93, 7.29, 19.58], [3.08, 7.25, 19.58], [-7.42, 11.21, 19.59], [-1.04, 5.24, 19.6], [-11.54, 9.21, 19.61], [-7.53, 9.16, 19.61], [-9.45, 13.29, 19.65], [-1.06, 3.03, 19.68], [1.05, 5.24, 19.72], [-9.66, 9.25, 19.74], [-3.36, 7.19, 19.77], [-7.56, 13.39, 21.56], [-1.2, 3.07, 21.56], [1.04, 7.1, 21.58], [-9.52, 9.32, 21.61], [3.26, 7.28, 21.63], [0.93, 3.17, 21.71], [-7.31, 11.37, 21.68], [-1.11, 7.11, 21.66], [-11.65, 9.31, 21.72], [-9.61, 13.32, 21.71], [-0.93, 5.03, 21.72], [-7.44, 9.22, 21.71], [-3.18, 7.16, 21.74], [-5.29, 9.36, 21.79], [1.2, 5.12, 21.85], [-9.3, 11.33, 21.83], [-9.28, 9.28, 23.59], [-3.07, 7.17, 23.63], [-1.06, 2.96, 23.72], [1.07, 5.28, 23.72], [-7.39, 11.47, 23.77], [3.32, 7.26, 23.82], [-1.18, 7.26, 23.74], [1.05, 2.92, 23.79], [-9.44, 13.48, 23.8], [-7.33, 9.17, 23.76], [-11.78, 9.16, 23.83], [-1.08, 5.13, 23.86], [-9.5, 11.29, 23.86], [-7.37, 13.49, 23.89], [-5.46, 9.21, 23.93], [0.75, 7.27, 23.53], [0.76, 4.97, 25.67], [-9.59, 11.32, 25.7], [-3.17, 7.19, 25.74], [-5.29, 9.31, 25.79], [-1.19, 7.4, 25.72], [-7.51, 11.45, 25.97], [1.2, 3.14, 25.87], [3.42, 7.06, 25.79], [-7.26, 9.56, 26.4], [-1.16, 5.15, 25.86], [-9.32, 13.3, 26.02], [-11.71, 9.35, 26.18], [-9.4, 9.5, 26.17], [-7.14, 13.38, 26.25], [-0.97, 3.17, 25.74], [-7.08, 13.47, 28.02], [-1.2, 11.16, 6.92], [-7.62, 5.1, 9.06], [-1.25, 11.27, 8.66], [-7.54, 15.25, 8.93], [-9.51, 7.19, 9.08], [-3.31, 3.16, 9.03], [-3.13, 11.33, 9.07], [-5.31, 6.86, 9.04], [0.81, 9.33, 9.07], [-5.44, 13.37, 9.09], [-5.16, 5.0, 9.04], [-3.0, 8.97, 9.15], [-7.31, 7.2, 9.14], [-1.09, 9.31, 9.2], [-3.11, 5.15, 9.3], [-5.05, 11.52, 9.32], [-0.8, 0.96, 11.42], [-7.26, 7.23, 11.02], [-1.06, 11.2, 11.16], [-3.18, 5.17, 11.14], [-3.19, 11.36, 11.06], [-9.35, 7.29, 11.15], [-5.37, 7.31, 11.16], [-3.22, 2.97, 11.15], [-5.28, 13.53, 11.2], [-3.09, 9.17, 11.19], [0.94, 9.18, 11.18], [-5.29, 4.93, 11.22], [-5.3, 11.19, 11.26], [-7.41, 5.25, 11.27], [-1.2, 9.31, 11.32], [-7.6, 15.42, 11.36], [-3.38, 5.13, 13.14], [-5.44, 11.33, 13.14], [-7.39, 7.1, 13.16], [-1.05, 9.28, 13.21], [-5.23, 7.22, 13.24], [-3.31, 11.41, 13.27], [-3.08, 3.15, 13.28], [-9.49, 7.16, 13.27], [-3.19, 9.35, 13.28], [-5.38, 5.09, 13.28], [-5.16, 13.28, 13.29], [0.99, 9.17, 13.33], [-7.4, 15.37, 13.36], [-1.05, 1.12, 13.4], [-7.26, 5.13, 13.41], [-0.87, 11.31, 13.45], [-0.87, 9.26, 15.2], [-7.26, 15.43, 15.24], [-5.28, 11.22, 15.25], [-7.4, 5.19, 15.29], [-3.24, 3.17, 15.32], [-5.16, 7.29, 15.36], [-9.61, 7.25, 15.37], [-3.19, 11.21, 15.37], [-5.27, 5.24, 15.38], [1.15, 9.2, 15.39], [-3.3, 9.16, 15.39], [-5.22, 13.29, 15.44], [-1.06, 11.26, 15.46], [-3.18, 5.23, 15.5], [-1.2, 1.02, 15.52], [-7.59, 7.19, 15.55], [-7.59, 5.14, 17.31], [-1.2, 11.32, 17.34], [-7.41, 15.33, 17.36], [-1.06, 1.08, 17.4], [-9.45, 7.28, 17.43], [-3.3, 3.18, 17.47], [-3.08, 11.36, 17.47], [-5.27, 7.1, 17.48], [1.04, 9.36, 17.49], [-5.38, 13.32, 17.5], [-5.16, 5.05, 17.5], [-3.24, 9.17, 17.54], [-7.4, 7.15, 17.57], [-1.05, 9.35, 17.61], [-3.03, 5.14, 17.63], [-5.1, 11.31, 17.66], [-0.87, 1.03, 19.42], [-7.26, 7.2, 19.45], [-1.05, 11.22, 19.47], [-3.17, 5.19, 19.51], [-3.24, 11.4, 19.54], [-9.39, 7.29, 19.58], [-5.38, 7.25, 19.58], [-3.19, 2.98, 19.59], [-5.27, 13.47, 19.6], [-3.08, 9.21, 19.61], [0.93, 9.16, 19.61], [-5.22, 5.06, 19.65], [-5.29, 11.26, 19.68], [-7.41, 5.24, 19.72], [-1.2, 9.25, 19.74], [-7.59, 15.43, 19.77], [-3.37, 5.14, 21.55], [-5.43, 11.32, 21.56], [-7.42, 7.1, 21.58], [-1.06, 9.32, 21.61], [-5.21, 7.29, 21.62], [-3.29, 11.4, 21.7], [-3.08, 3.12, 21.7], [-9.53, 7.09, 21.65], [-3.19, 9.33, 21.71], [-5.38, 5.06, 21.69], [-5.15, 13.28, 21.71], [0.98, 9.22, 21.75], [-7.38, 15.4, 21.79], [-1.06, 1.11, 21.83], [-7.24, 5.11, 21.84], [-0.85, 11.3, 21.93], [-0.88, 9.3, 23.77], [-7.22, 15.4, 23.68], [-5.29, 11.21, 23.69], [-7.39, 5.25, 23.71], [-3.26, 3.27, 23.81], [-5.19, 7.28, 23.71], [-9.58, 7.31, 23.82], [-3.07, 11.15, 23.79], [-5.26, 5.2, 23.93], [1.15, 9.13, 23.83], [-3.33, 9.17, 23.78], [-5.23, 13.31, 23.88], [-1.03, 11.3, 24.0], [-3.19, 5.26, 23.87], [-1.2, 0.98, 23.97], [-7.63, 7.26, 23.57], [-7.52, 4.96, 25.61], [-1.13, 11.25, 25.92], [-7.34, 15.36, 25.81], [-1.13, 1.01, 25.86], [-9.66, 7.63, 25.86], [-3.25, 3.23, 26.0], [-3.02, 11.3, 25.96], [-5.11, 7.23, 26.36], [1.07, 9.55, 26.0], [-5.27, 13.31, 25.87], [-5.15, 5.08, 25.95], [-3.22, 9.26, 25.76], [-0.93, 9.34, 25.92], [-3.07, 5.23, 26.22], [-5.0, 11.31, 25.82], [-3.07, 5.54, 27.97], [-6.68, 4.76, 49.06], [-9.29, 6.86, 48.42], [-7.91, 7.1, 46.84], [-4.62, 7.55, 46.2], [-8.13, 7.07, 43.28], [-4.85, 7.49, 42.62], [-4.3, 12.72, 41.07], [-5.24, 4.93, 40.41], [-4.52, 12.67, 37.48], [-5.47, 4.87, 36.82], [-4.07, 5.16, 35.27], [-6.71, 7.24, 34.61], [-4.41, 5.64, 30.58], [-6.98, 7.86, 30.27], [-6.18, 8.3, 28.37], [-4.16, 13.41, 28.84], [-0.76, 3.11, 49.06], [-3.37, 5.21, 48.42], [-1.99, 5.45, 46.84], [1.3, 5.9, 46.2], [-2.21, 5.42, 43.28], [1.07, 5.85, 42.62], [-2.6, 2.85, 41.07], [0.68, 3.28, 40.41], [-2.83, 2.79, 37.48], [0.45, 3.22, 36.82], [-10.84, 11.75, 35.27], [-0.79, 5.59, 34.61], [1.6, 4.29, 31.88], [-1.02, 6.44, 31.15], [0.42, 6.64, 29.62], [-1.12, 3.68, 29.0], [-7.53, 9.7, 49.06], [-10.14, 11.8, 48.42], [-8.76, 12.04, 46.84], [-5.47, 12.49, 46.2], [-8.97, 12.0, 43.28], [-5.69, 12.43, 42.62], [-9.37, 9.43, 41.07], [-6.09, 9.86, 40.41], [-9.59, 9.38, 37.48], [-6.32, 9.8, 36.82], [-4.92, 10.1, 35.27], [-7.56, 12.18, 34.61], [-4.61, 9.77, 31.82], [-7.95, 13.55, 31.6], [-6.07, 12.64, 31.56], [-8.09, 11.0, 29.41], [-1.61, 8.05, 49.06], [-4.22, 10.15, 48.42], [-2.84, 10.39, 46.84], [-3.78, 2.61, 46.2], [-3.05, 10.36, 43.28], [-4.0, 2.55, 42.62], [-3.45, 7.79, 41.07], [-0.17, 8.22, 40.41], [-3.67, 7.73, 37.48], [-0.39, 8.16, 36.82], [1.0, 8.45, 35.27], [-1.64, 10.53, 34.61], [0.78, 9.31, 31.61], [-1.99, 11.12, 30.22], [-0.6, 11.14, 28.63], [-2.38, 8.29, 28.66], [-8.37, 14.63, 49.06], [1.7, 8.5, 48.42], [3.08, 8.74, 46.84], [-10.54, 9.2, 46.2], [2.87, 8.71, 43.28], [-10.77, 9.14, 42.62], [2.47, 6.14, 41.07], [-6.94, 14.8, 40.41], [2.25, 6.09, 37.48], [-7.16, 14.74, 36.82], [-9.99, 6.81, 35.27], [0.06, 0.65, 34.61], [-9.96, 7.74, 31.96], [-0.0, 1.4, 31.14], [-11.3, 9.81, 29.55], [3.64, 7.15, 29.01]], "largest_force_eV_per_A": 0.035}, "notes_on_the_results": {"warnings": ["Li₃TaO₄'s bare levels, and so the dipole, are those of its partly filled plane, and may be far from a real surface's. So may the line-up, where the crystals hardly bond.", "The joined cell has rearranged, moving an atom of S in CsS by 2.1 Å, and another search could end elsewhere.", "The calculated cell of CsS differs in shape from its measured one by over 5%, so the fit and the strains may not be the real crystal's."]}, "run_times": ["structure search with the learned potential PET-MAD and D3 (368 atoms): 1,081 s on 16 vCPUs (AMD EPYC).", "r²SCAN+rVV10 potentials and edges of a bulk crystal in our DFT code, 2 runs (4 to 32 atoms): 5 to 25 s each on 16 vCPUs (AMD EPYC).", "HSE06 band edges of a bulk crystal in our DFT code (32 atoms): 13 s on 60 vCPUs (AMD EPYC).", "HSE06 band edges of a bulk crystal in our DFT code (4 atoms): 7 s on 16 vCPUs (AMD EPYC).", "r²SCAN+rVV10 relaxation of a slab in our DFT code, 5 runs (80 to 368 atoms): 234 to 3,461 s each on 16 vCPUs (Intel Xeon).", "r²SCAN+rVV10 single point of a slab in our DFT code, 5 runs (80 to 368 atoms): 74 to 678 s each on 16 vCPUs (Intel Xeon)."]}